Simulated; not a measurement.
{"formula": "IrPd2Ga2", "space_group": "Cmmm", "property": "relaxed structure and formation energy", "method": {"name": "r²SCAN", "program": "our DFT code", "known_error": "On alloys and other crystals with few anions or none in our tests, it missed measured formation enthalpies by 0.05 eV per atom and volumes by 1.5% on average. Its competing phases and elements may have used any of our builds. Put on one zero, their energies agreed within 0.13 meV per atom in nine of ten, but about one magnetic run in fifty ended in another state."}, "notes": ["A learned potential took the relaxation's first steps, and DFT finished it. No distortion of lower symmetry was looked for, except any that an order of spins or orbitals brings, so the crystal may be unstable against one.", "The values with spin–orbit coupling rest on a further run, with no atom moved. All the others leave it out. In our tests on six compounds, our DFT code and VASP differed by 0.01 eV per atom on average in the coupling's effect on the formation energy.", "The hull is built from a list of measured and predicted phases of these elements, in the same method. Most of those were relaxed by a learned potential and then loosely by DFT, which in a few left the potential's cell as it was.", "In our tests the cohesive energies of 22 transition metals missed by 0.4 eV per atom on average, and a compound carries its elements' errors in proportion.", "The states at the Fermi level are averaged over about 0.1 eV.", "The formation energy is relative to fcc Ir, fcc Pd (ferromagnetic in r²SCAN, unlike the real metal; the moments lower that metal by about 10 meV per Pd atom) and α-Ga.", "Our list of phases has no other structure of this formula, so none was compared."], "caution": "Some of these results are doubtful; see the notes after them.", "values": {"formation_energy_eV_per_atom": -0.481, "energy_above_hull_meV_per_atom": 83, "cohesive_energy_eV_per_atom": 4.68, "band_gap_eV": 0.0, "states_at_fermi_level_per_eV_per_atom": 0.16, "unenhanced_sommerfeld_coefficient_mJ_per_K2_per_mol_of_atoms": 0.38, "density_g_per_cm3": 12.27, "volume_Å3_per_atom": 14.74, "magnetic_order": "none", "formation_energy_with_spin_orbit_eV_per_atom": -0.466, "band_gap_with_spin_orbit_eV": 0.0, "states_at_fermi_level_with_spin_orbit_per_eV_per_atom": 0.16, "dimensions_of_bonding": 3, "is_polar": false, "nearest_neighbours_Å": {"Pd–Ga": 2.55, "Ir–Ga": 2.63}, "neighbours": {"Ir": "8 Ga at 2.63 Å, 4 Ir (2 at 2.95 and 2 at 2.97 Å) and 2 Pd at 3.03 Å", "Pd": "4 Ga at 2.55 Å, 6 Pd (2 at 2.77, 2 at 2.95 and 2 at 2.97 Å) and 1 Ir at 3.03 Å", "Ga": "4 Pd at 2.55 Å, 4 Ir at 2.63 Å and 4 Ga (2 at 2.95 and 2 at 2.97 Å)"}, "lowest_mixture_of_other_formulas": [{"formula": "Pd2Ga", "space_group": "Pnma", "share_of_atoms": 0.6, "formation_energy_eV_per_atom": -0.645, "structure_is_from": "the Materials Project"}, {"formula": "IrGa", "space_group": "C2/m", "share_of_atoms": 0.4, "formation_energy_eV_per_atom": -0.441, "structure_is_by_analogy": true}], "energy_above_that_mixture_meV_per_atom": 83}, "structure": {"cell": {"a": 2.966, "b": 16.825, "c": 2.953}, "sites": [["Ir", "2a", 0, 0, 0], ["Pd", "4i", 0, 0.1803, 0], ["Ga", "4j", 0, 0.4058, 0.5]], "relaxed_in": "r²SCAN", "before_relaxation": {"source": "a calculated one from the Alexandria database", "space_group": "Cmmm", "cell": {"a": 3.005, "b": 16.943, "c": 2.987}, "sites": [["Ir", "2a", 0, 0, 0], ["Pd", "4i", 0, 0.1804, 0], ["Ga", "4j", 0, 0.4056, 0.5]]}}, "notes_on_the_results": {"notes": ["In a separate calculation of its elastic constants at 0 K, a strain lowered the structure's energy, so it came out mechanically unstable. These values are for it undistorted.", "The IrGa in the mixture lies 11 meV per atom below a measured form, which is in space group Pm-3m (COD 1523837).", "No lower state came from starting with parallel spins."]}, "run_times": {"relaxation_and_ground_state": ["The learned potential PET-MAD, first guess at the structure, which DFT may not use (5 atoms): 11 s on 4 vCPUs (AMD EPYC).", "Our DFT code, r²SCAN single point, 5 runs (5 atoms): from 10 s (120 k-points, spin-polarised) to 20 s (480 k-points, spin-polarised, light settings) on 4 vCPUs, summing to 69 s.", "Our DFT code, r²SCAN relaxation (5 atoms, 560 k-points, 6 steps): 16 s on 4 vCPUs (Intel Xeon).", "Our DFT code, r²SCAN relaxation (5 atoms, 1,152 k-points, 4 steps): 12 s on 16 vCPUs (Intel Xeon).", "Our DFT code, r²SCAN single point with band energies (5 atoms, 630 k-points, bands at 490 k-points): 24 s on 4 vCPUs (Intel Xeon).", "Our DFT code, r²SCAN single point with density of states (5 atoms, 240 k-points, 1,920-point k-mesh for the density of states): 18 s on 4 vCPUs (Intel Xeon).", "Our DFT code, r²SCAN+SOC single point with density of states (5 atoms, 240 k-points, 1,920-point k-mesh for the density of states): 14 s on 16 vCPUs (Intel Xeon).", "Together these used 16 vCPU-minutes."]}}